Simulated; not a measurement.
{"formula": "Pd4SnSb12", "space_group": "Im-3", "property": "optical response and colour of a metal", "method": {"name": "r²SCAN+rVV10", "program": "dft", "known_error": "In our tests on 21 metals, its reflectance near 633 nm missed the measured one by 4 percentage points in the median, but by 19 to 28 in copper, TiN and AuAl₂, and in an earlier test by 38 in VN."}, "notes": ["The spectrum is that of independent particles, without local fields or spin–orbit coupling. The free electrons' damping isn't calculated, but taken as 0.1 eV. The transitions between bands are smeared by 0.1 eV, and their lifetimes, which would smooth peaks and dips, are left out.", "A reflectance is a flat surface's at normal incidence, and the colour is that of its mirror reflection in daylight. They and ε are means over polarisations. The film is free-standing and has that mean ε, and the sunlight is AM1.5G. The sphere is far smaller than the wavelength, and a value for a range is a mean over photon energy.", "The lowest plasmon is taken as the first energy at which ε₁ rises through zero with an ε₂ under 2, or under 5 if that zero is sharp. The strongest peak of energy loss can lie far higher. Over 8 eV ε₁ often grazes zero, so the plasmon can be many eV wide, and another zero could have counted. Its energy hasn't been tested against measurement."], "structure": {"cell": {"a": 9.491}, "sites": [["Pd", "8c", 0.25, 0.25, 0.25], ["Sn", "2a", 0, 0, 0], ["Sb", "24g", 0, 0.1523, 0.3408]], "relaxed_in": "r²SCAN+rVV10", "starting_structure": "a calculated one from the Alexandria database"}, "values": {"unscreened_plasma_energy_of_free_electrons_eV": 3.83, "lowest_plasmon_eV": 15.51, "interband_onset_eV": null, "reflectance_percent": {"450 nm": 62, "550 nm": 61, "633 nm": 60, "650 nm": 60}, "permittivity_at_633_nm": {"ε1": -2.1, "ε2": 27}, "interband_ε2": {"0.5 eV": 123, "0.75 eV": 81, "1 eV": 37, "1.25 eV": 28, "1.5 eV": 25, "2 eV": 27, "3 eV": 18, "5 eV": 6.2}, "plasmonic_quality_−ε1/ε2_at_633_nm": 0.08, "colour_CIELAB": {"L*": 82, "a*": -1, "b*": -1, "C*": 1}, "sunlight_absorbed_by_an_opaque_piece_percent": 35, "daylight_through_a_10_nm_film_percent": 16, "absorption_of_a_small_sphere_in_water_um2_per_um3": {"400 to 700 nm": 12, "700 to 1350 nm": 4.7}, "mean_interband_ε2_from_800_to_2500_nm": 54}, "ground_state": {"method": "r²SCAN+rVV10", "program": "dft", "energy_above_hull_meV_per_atom": 69, "magnetic_order": "none"}, "notes_on_the_results": {"notes": ["With the transitions between bands, the lowest plasmon lies at 15.51 eV, where the mean ε₁ rises through zero and ε₂, with the free electrons' part, is 0.51.", "The mean ε₂ of the transitions between bands is already over 1 at 0.3 eV, the lowest energy that is looked at, so no onset is given. A clear window, in which it stays under 1 just above the plasmon, is looked for only where the plasmon lies under 5 eV.", "The absorption of a small sphere of it in water has no strong, clear peak between 0.5 and 5 eV, but rises to 81 μm² per μm³ by 5 eV. The sphere's plasmon needs ε₁ near −3.5 and a small ε₂."]}, "run_times": {"this_property": ["r²SCAN+rVV10 single point with independent-particle optics (17 atoms, 6×6×6 k-mesh, 276 bands, k·p interpolation between the k-points): 53 s on 16 vCPUs (Intel Xeon)."]}}